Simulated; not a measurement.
{"formula": "NpICl3", "space_group": "P2_1/m", "property": "band gap", "method": {"name": "HSE06, without phonons or spin–orbit coupling", "program": "dft", "known_error": "We have no test on such magnets, and in our tests on four magnetic dioxides of actinides HSE06 missed the measured gap by 0.3 eV on average."}, "notes": ["Whether the gap is direct is judged in the zone of the magnetic cell, which is twice as large as the crystal's primitive cell and folds its bands.", "Spin–orbit coupling, which is left out, splits a partly filled f shell, and may change this gap markedly.", "The remaining notes are on the crystal's structure and ground state.", "A partly filled 5f shell has several states in r²SCAN, and a calculation can end in one that is up to 0.1 eV per atom above the lowest, with another gap and another ranking of the magnetic orders.", "The ground state's moments on neptunium are the spins alone, without the orbital moments that spin–orbit coupling brings. The real moments on neptunium, and their order, may be quite different, or they may vanish.", "r²SCAN puts the filled 5f levels of neptunium too high and the empty ones too low, so the real gap may be much wider than r²SCAN's, as it was by 1.5 to 2 eV in our tests of three dioxides.", "r²SCAN+rVV10 can choose the wrong magnetic order, or give one to a crystal that really has none."], "values": {"band_gap_eV": 2.03, "gap_type": "direct", "least_direct_gap_eV": 2.03, "band_gap_with_spin_orbit_eV": null}, "structure": {"cell": {"a": 6.187, "b": 8.281, "c": 6.504, "beta": 87.4}, "sites": [["Np", "2e", 0.0114, 0.25, 0.0059], ["I", "2e", 0.7162, 0.25, 0.6721], ["Cl", "2e", 0.2719, 0.25, 0.287], ["Cl", "4f", 0.2183, 0.503, 0.824]], "relaxed_in": "r²SCAN+rVV10", "starting_structure": "a calculated one from the Alexandria database"}, "ground_state": {"method": "r²SCAN+rVV10", "program": "dft", "energy_above_hull_meV_per_atom": 151, "band_gap_eV": 0.99, "band_gap_with_spin_orbit_eV": 0.91, "magnetic_order": "antiferromagnetic"}, "notes_on_the_results": {"notes": ["HSE06 with spin–orbit coupling isn't set up here for magnets. The change that the coupling makes in r²SCAN+rVV10 would leave a gap of 1.95 eV, but what it does to this partly filled shell there needn't hold in HSE06."]}, "run_times": {"this_property": ["HSE06 single point with band energies, 2 runs (20 atoms, 18 k-points, bands at 2 k-points, spin-polarised): 6.2 to 14 min each on 32 vCPUs (AMD EPYC).", "PBEsol+U single point, 2 runs (20 atoms, 4 k-points, spin-polarised): 14 s to 3.9 min each on 4 vCPUs (AMD EPYC).", "PBEsol+U search for the lowest filling of the orbitals (20 atoms, 4 k-points, spin-polarised, light settings): 6.6 min on 4 vCPUs (AMD EPYC).", "Together these used 11 vCPU-hours."]}}